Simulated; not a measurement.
{"series": "H₂ splitting across the bonds of amorphous SiOₓ with x = 1.5", "what_changes": "the bond", "about": "These values are gathered from the members' own records, and the series may have further members that aren't given here. A pair of members is compared in the methods that have both. The methods disagree on it if two put it in opposite orders, each by more than any stated margin, and it's otherwise too close to tell if one is within that margin. Signs are counted likewise. A percentage is null where the mean size is within the margin. Agreement between methods doesn't show that they're right.", "quantities": [{"quantity": "the lowest top over the free gas, in eV", "methods_and_checks": ["Plane-wave PAW DFT in VASP 6.6.1, at Γ, in periodic amorphous cells with no surface, which a learned potential quenched or annealed and DFT relaxed. The learned potential PET-MAD searched the bonds, and r²SCAN+rVV10 repeated a few. The other methods are single points at its structures. A molecule H–Y splits across a bond M–X, to give M–Y and X–H. It reacts, with no second one to help it, and energies have no zero-point term. A top is a path's highest saddle, and its barrier counts from the lowest minimum found before it, inside the film. A lowest value is among the few bonds that DFT repeated, and a typical one is a mean over about three near the potential's median. Energies over the free gas include the strain of making room in a cell of fixed volume, which a surface would spare, and which can outweigh the bonds' own energies in a dense film or for a large molecule. At a metal, Y usually ends among several cations, of which M is only one and needn't be the nearest, so a film's different bonds can give much the same products. In a silicate X may have no second Si, so that the reaction there cuts no bridge between two Si. These reactions missed our thin check against measurements: the lowest energies of reaction were about 1.1 eV (530%) too low, the measured ones lay between our lowest and typical ones, and one of three orders was wrong. In small molecules all four functionals put such tops about 0.2 eV (15%) under CCSD(T)'s, so their agreement doesn't bound the error. A typical value is also unsure by about 0.2 eV (11 to 27%), from the choice of bonds. In films with a metal, a harder search moved values by up to 0.4 eV (about half their size), and a large molecule's typical ones by far more."], "members": [{"member": "Si–O", "r²SCAN+rVV10": 1.81, "r²SCAN": 1.91, "rev-vdW-DF2": 1.78, "PBE0-D3(BJ)": 1.78}, {"member": "Si–Si", "r²SCAN+rVV10": 1.76, "r²SCAN": 1.85, "rev-vdW-DF2": 1.8, "PBE0-D3(BJ)": 1.76}], "agreement": {"margin": 0.1, "all methods": {"on_each_member's_sign": {"agree": 2, "disagree": 0}, "on_each_pair's_order": {"agree": 0, "disagree": 0, "too_close_to_tell": 1}}, "r²SCAN against r²SCAN+rVV10": {"on_each_member's_sign": {"agree": 2, "disagree": 0}, "on_each_pair's_order": {"agree": 0, "disagree": 0, "too_close_to_tell": 1}, "mean_difference": 0.095, "mean_absolute_difference_as_percent_of_the_mean_size": 5.3, "mean_absolute_difference_in_changes_between_members_as_percent_of_their_mean_size": null}, "rev-vdW-DF2 against r²SCAN+rVV10": {"on_each_member's_sign": {"agree": 2, "disagree": 0}, "on_each_pair's_order": {"agree": 0, "disagree": 0, "too_close_to_tell": 1}, "mean_difference": 0.005, "mean_absolute_difference_as_percent_of_the_mean_size": 2.0, "mean_absolute_difference_in_changes_between_members_as_percent_of_their_mean_size": null}, "PBE0-D3(BJ) against r²SCAN+rVV10": {"on_each_member's_sign": {"agree": 2, "disagree": 0}, "on_each_pair's_order": {"agree": 0, "disagree": 0, "too_close_to_tell": 1}, "mean_difference": -0.015, "mean_absolute_difference_as_percent_of_the_mean_size": 0.8, "mean_absolute_difference_in_changes_between_members_as_percent_of_their_mean_size": null}}}, {"quantity": "the barrier at the bond with the lowest top, in eV", "methods_and_checks": ["Plane-wave PAW DFT in VASP 6.6.1, at Γ, in periodic amorphous cells with no surface, which a learned potential quenched or annealed and DFT relaxed. The learned potential PET-MAD searched the bonds, and r²SCAN+rVV10 repeated a few. The other methods are single points at its structures. A molecule H–Y splits across a bond M–X, to give M–Y and X–H. It reacts, with no second one to help it, and energies have no zero-point term. A top is a path's highest saddle, and its barrier counts from the lowest minimum found before it, inside the film. A lowest value is among the few bonds that DFT repeated, and a typical one is a mean over about three near the potential's median. Energies over the free gas include the strain of making room in a cell of fixed volume, which a surface would spare, and which can outweigh the bonds' own energies in a dense film or for a large molecule. At a metal, Y usually ends among several cations, of which M is only one and needn't be the nearest, so a film's different bonds can give much the same products. In a silicate X may have no second Si, so that the reaction there cuts no bridge between two Si. These reactions missed our thin check against measurements: the lowest energies of reaction were about 1.1 eV (530%) too low, the measured ones lay between our lowest and typical ones, and one of three orders was wrong. In small molecules all four functionals put such tops about 0.2 eV (15%) under CCSD(T)'s, so their agreement doesn't bound the error. A typical value is also unsure by about 0.2 eV (11 to 27%), from the choice of bonds. In films with a metal, a harder search moved values by up to 0.4 eV (about half their size), and a large molecule's typical ones by far more."], "members": [{"member": "Si–O", "r²SCAN+rVV10": 1.95, "r²SCAN": 1.96, "rev-vdW-DF2": 1.92, "PBE0-D3(BJ)": 1.94}, {"member": "Si–Si", "r²SCAN+rVV10": 1.43, "r²SCAN": 1.43, "rev-vdW-DF2": 1.41, "PBE0-D3(BJ)": 1.49}], "agreement": {"margin": 0.1, "all methods": {"on_each_member's_sign": {"agree": 2, "disagree": 0}, "on_each_pair's_order": {"agree": 1, "disagree": 0}}, "r²SCAN against r²SCAN+rVV10": {"on_each_member's_sign": {"agree": 2, "disagree": 0}, "on_each_pair's_order": {"agree": 1, "disagree": 0}, "mean_difference": 0.005, "mean_absolute_difference_as_percent_of_the_mean_size": 0.3, "mean_absolute_difference_in_changes_between_members_as_percent_of_their_mean_size": 1.9}, "rev-vdW-DF2 against r²SCAN+rVV10": {"on_each_member's_sign": {"agree": 2, "disagree": 0}, "on_each_pair's_order": {"agree": 1, "disagree": 0}, "mean_difference": -0.025, "mean_absolute_difference_as_percent_of_the_mean_size": 1.5, "mean_absolute_difference_in_changes_between_members_as_percent_of_their_mean_size": 1.9}, "PBE0-D3(BJ) against r²SCAN+rVV10": {"on_each_member's_sign": {"agree": 2, "disagree": 0}, "on_each_pair's_order": {"agree": 1, "disagree": 0}, "mean_difference": 0.025, "mean_absolute_difference_as_percent_of_the_mean_size": 2.1, "mean_absolute_difference_in_changes_between_members_as_percent_of_their_mean_size": 13.5}}}, {"quantity": "the lowest energy of reaction, in eV", "methods_and_checks": ["Plane-wave PAW DFT in VASP 6.6.1, at Γ, in periodic amorphous cells with no surface, which a learned potential quenched or annealed and DFT relaxed. The learned potential PET-MAD searched the bonds, and r²SCAN+rVV10 repeated a few. The other methods are single points at its structures. A molecule H–Y splits across a bond M–X, to give M–Y and X–H. It reacts, with no second one to help it, and energies have no zero-point term. A top is a path's highest saddle, and its barrier counts from the lowest minimum found before it, inside the film. A lowest value is among the few bonds that DFT repeated, and a typical one is a mean over about three near the potential's median. Energies over the free gas include the strain of making room in a cell of fixed volume, which a surface would spare, and which can outweigh the bonds' own energies in a dense film or for a large molecule. At a metal, Y usually ends among several cations, of which M is only one and needn't be the nearest, so a film's different bonds can give much the same products. In a silicate X may have no second Si, so that the reaction there cuts no bridge between two Si. These reactions missed our thin check against measurements: the lowest energies of reaction were about 1.1 eV (530%) too low, the measured ones lay between our lowest and typical ones, and one of three orders was wrong. In small molecules all four functionals put such tops about 0.2 eV (15%) under CCSD(T)'s, so their agreement doesn't bound the error. A typical value is also unsure by about 0.2 eV (11 to 27%), from the choice of bonds. In films with a metal, a harder search moved values by up to 0.4 eV (about half their size), and a large molecule's typical ones by far more."], "members": [{"member": "Si–O", "r²SCAN+rVV10": 0.6, "r²SCAN": 0.7, "rev-vdW-DF2": 0.62, "PBE0-D3(BJ)": 0.52}, {"member": "Si–Si", "r²SCAN+rVV10": -0.79, "r²SCAN": -0.71, "rev-vdW-DF2": -0.68, "PBE0-D3(BJ)": -0.81}], "agreement": {"margin": 0.1, "all methods": {"on_each_member's_sign": {"agree": 2, "disagree": 0}, "on_each_pair's_order": {"agree": 1, "disagree": 0}}, "r²SCAN against r²SCAN+rVV10": {"on_each_member's_sign": {"agree": 2, "disagree": 0}, "on_each_pair's_order": {"agree": 1, "disagree": 0}, "mean_difference": 0.09, "mean_absolute_difference_as_percent_of_the_mean_size": 12.9, "mean_absolute_difference_in_changes_between_members_as_percent_of_their_mean_size": 1.4}, "rev-vdW-DF2 against r²SCAN+rVV10": {"on_each_member's_sign": {"agree": 2, "disagree": 0}, "on_each_pair's_order": {"agree": 1, "disagree": 0}, "mean_difference": 0.065, "mean_absolute_difference_as_percent_of_the_mean_size": 9.4, "mean_absolute_difference_in_changes_between_members_as_percent_of_their_mean_size": 6.5}, "PBE0-D3(BJ) against r²SCAN+rVV10": {"on_each_member's_sign": {"agree": 2, "disagree": 0}, "on_each_pair's_order": {"agree": 1, "disagree": 0}, "mean_difference": -0.05, "mean_absolute_difference_as_percent_of_the_mean_size": 7.2, "mean_absolute_difference_in_changes_between_members_as_percent_of_their_mean_size": 4.3}}}, {"quantity": "a typical top over the free gas, in eV", "methods_and_checks": ["Plane-wave PAW DFT in VASP 6.6.1, at Γ, in periodic amorphous cells with no surface, which a learned potential quenched or annealed and DFT relaxed. The learned potential PET-MAD searched the bonds, and r²SCAN+rVV10 repeated a few. The other methods are single points at its structures. A molecule H–Y splits across a bond M–X, to give M–Y and X–H. It reacts, with no second one to help it, and energies have no zero-point term. A top is a path's highest saddle, and its barrier counts from the lowest minimum found before it, inside the film. A lowest value is among the few bonds that DFT repeated, and a typical one is a mean over about three near the potential's median. Energies over the free gas include the strain of making room in a cell of fixed volume, which a surface would spare, and which can outweigh the bonds' own energies in a dense film or for a large molecule. At a metal, Y usually ends among several cations, of which M is only one and needn't be the nearest, so a film's different bonds can give much the same products. In a silicate X may have no second Si, so that the reaction there cuts no bridge between two Si. These reactions missed our thin check against measurements: the lowest energies of reaction were about 1.1 eV (530%) too low, the measured ones lay between our lowest and typical ones, and one of three orders was wrong. In small molecules all four functionals put such tops about 0.2 eV (15%) under CCSD(T)'s, so their agreement doesn't bound the error. A typical value is also unsure by about 0.2 eV (11 to 27%), from the choice of bonds. In films with a metal, a harder search moved values by up to 0.4 eV (about half their size), and a large molecule's typical ones by far more."], "members": [{"member": "Si–O", "note": "It's over 3 bonds. M and X stay bonded at 1 of them. A doubt at one of them: The path's own end is only 0.20 eV under its top, so the way on to the products' lowest form may pass higher.", "r²SCAN+rVV10": 2.65, "r²SCAN": 2.75, "rev-vdW-DF2": 2.59, "PBE0-D3(BJ)": 2.59}, {"member": "Si–Si", "note": "It's over 2 bonds.", "r²SCAN+rVV10": 2.23, "r²SCAN": 2.32, "rev-vdW-DF2": 2.26, "PBE0-D3(BJ)": 2.26}], "agreement": {"margin": 0.1, "all methods": {"on_each_member's_sign": {"agree": 2, "disagree": 0}, "on_each_pair's_order": {"agree": 1, "disagree": 0}}, "r²SCAN against r²SCAN+rVV10": {"on_each_member's_sign": {"agree": 2, "disagree": 0}, "on_each_pair's_order": {"agree": 1, "disagree": 0}, "mean_difference": 0.095, "mean_absolute_difference_as_percent_of_the_mean_size": 3.9, "mean_absolute_difference_in_changes_between_members_as_percent_of_their_mean_size": 2.4}, "rev-vdW-DF2 against r²SCAN+rVV10": {"on_each_member's_sign": {"agree": 2, "disagree": 0}, "on_each_pair's_order": {"agree": 1, "disagree": 0}, "mean_difference": -0.015, "mean_absolute_difference_as_percent_of_the_mean_size": 1.8, "mean_absolute_difference_in_changes_between_members_as_percent_of_their_mean_size": 21.4}, "PBE0-D3(BJ) against r²SCAN+rVV10": {"on_each_member's_sign": {"agree": 2, "disagree": 0}, "on_each_pair's_order": {"agree": 1, "disagree": 0}, "mean_difference": -0.015, "mean_absolute_difference_as_percent_of_the_mean_size": 1.8, "mean_absolute_difference_in_changes_between_members_as_percent_of_their_mean_size": 21.4}}}, {"quantity": "a typical barrier, in eV", "methods_and_checks": ["Plane-wave PAW DFT in VASP 6.6.1, at Γ, in periodic amorphous cells with no surface, which a learned potential quenched or annealed and DFT relaxed. The learned potential PET-MAD searched the bonds, and r²SCAN+rVV10 repeated a few. The other methods are single points at its structures. A molecule H–Y splits across a bond M–X, to give M–Y and X–H. It reacts, with no second one to help it, and energies have no zero-point term. A top is a path's highest saddle, and its barrier counts from the lowest minimum found before it, inside the film. A lowest value is among the few bonds that DFT repeated, and a typical one is a mean over about three near the potential's median. Energies over the free gas include the strain of making room in a cell of fixed volume, which a surface would spare, and which can outweigh the bonds' own energies in a dense film or for a large molecule. At a metal, Y usually ends among several cations, of which M is only one and needn't be the nearest, so a film's different bonds can give much the same products. In a silicate X may have no second Si, so that the reaction there cuts no bridge between two Si. These reactions missed our thin check against measurements: the lowest energies of reaction were about 1.1 eV (530%) too low, the measured ones lay between our lowest and typical ones, and one of three orders was wrong. In small molecules all four functionals put such tops about 0.2 eV (15%) under CCSD(T)'s, so their agreement doesn't bound the error. A typical value is also unsure by about 0.2 eV (11 to 27%), from the choice of bonds. In films with a metal, a harder search moved values by up to 0.4 eV (about half their size), and a large molecule's typical ones by far more."], "members": [{"member": "Si–O", "note": "It's over 3 bonds. M and X stay bonded at 1 of them. A doubt at one of them: The path's own end is only 0.20 eV under its top, so the way on to the products' lowest form may pass higher.", "r²SCAN+rVV10": 2.63, "r²SCAN": 2.63, "rev-vdW-DF2": 2.53, "PBE0-D3(BJ)": 2.58}, {"member": "Si–Si", "note": "It's over 2 bonds.", "r²SCAN+rVV10": 2.13, "r²SCAN": 2.13, "rev-vdW-DF2": 2.14, "PBE0-D3(BJ)": 2.21}], "agreement": {"margin": 0.1, "all methods": {"on_each_member's_sign": {"agree": 2, "disagree": 0}, "on_each_pair's_order": {"agree": 1, "disagree": 0}}, "r²SCAN against r²SCAN+rVV10": {"on_each_member's_sign": {"agree": 2, "disagree": 0}, "on_each_pair's_order": {"agree": 1, "disagree": 0}, "mean_difference": 0.0, "mean_absolute_difference_as_percent_of_the_mean_size": 0.0, "mean_absolute_difference_in_changes_between_members_as_percent_of_their_mean_size": 0.0}, "rev-vdW-DF2 against r²SCAN+rVV10": {"on_each_member's_sign": {"agree": 2, "disagree": 0}, "on_each_pair's_order": {"agree": 1, "disagree": 0}, "mean_difference": -0.045, "mean_absolute_difference_as_percent_of_the_mean_size": 2.3, "mean_absolute_difference_in_changes_between_members_as_percent_of_their_mean_size": 22.0}, "PBE0-D3(BJ) against r²SCAN+rVV10": {"on_each_member's_sign": {"agree": 2, "disagree": 0}, "on_each_pair's_order": {"agree": 1, "disagree": 0}, "mean_difference": 0.015, "mean_absolute_difference_as_percent_of_the_mean_size": 2.7, "mean_absolute_difference_in_changes_between_members_as_percent_of_their_mean_size": 26.0}}}, {"quantity": "a typical energy of reaction, in eV", "methods_and_checks": ["Plane-wave PAW DFT in VASP 6.6.1, at Γ, in periodic amorphous cells with no surface, which a learned potential quenched or annealed and DFT relaxed. The learned potential PET-MAD searched the bonds, and r²SCAN+rVV10 repeated a few. The other methods are single points at its structures. A molecule H–Y splits across a bond M–X, to give M–Y and X–H. It reacts, with no second one to help it, and energies have no zero-point term. A top is a path's highest saddle, and its barrier counts from the lowest minimum found before it, inside the film. A lowest value is among the few bonds that DFT repeated, and a typical one is a mean over about three near the potential's median. Energies over the free gas include the strain of making room in a cell of fixed volume, which a surface would spare, and which can outweigh the bonds' own energies in a dense film or for a large molecule. At a metal, Y usually ends among several cations, of which M is only one and needn't be the nearest, so a film's different bonds can give much the same products. In a silicate X may have no second Si, so that the reaction there cuts no bridge between two Si. These reactions missed our thin check against measurements: the lowest energies of reaction were about 1.1 eV (530%) too low, the measured ones lay between our lowest and typical ones, and one of three orders was wrong. In small molecules all four functionals put such tops about 0.2 eV (15%) under CCSD(T)'s, so their agreement doesn't bound the error. A typical value is also unsure by about 0.2 eV (11 to 27%), from the choice of bonds. In films with a metal, a harder search moved values by up to 0.4 eV (about half their size), and a large molecule's typical ones by far more."], "members": [{"member": "Si–O", "note": "It's over 3 bonds. M and X stay bonded at 1 of them.", "r²SCAN+rVV10": 1.67, "r²SCAN": 1.77, "rev-vdW-DF2": 1.61, "PBE0-D3(BJ)": 1.58}, {"member": "Si–Si", "note": "It's over 2 bonds.", "r²SCAN+rVV10": 0.55, "r²SCAN": 0.63, "rev-vdW-DF2": 0.64, "PBE0-D3(BJ)": 0.49}], "agreement": {"margin": 0.1, "all methods": {"on_each_member's_sign": {"agree": 2, "disagree": 0}, "on_each_pair's_order": {"agree": 1, "disagree": 0}}, "r²SCAN against r²SCAN+rVV10": {"on_each_member's_sign": {"agree": 2, "disagree": 0}, "on_each_pair's_order": {"agree": 1, "disagree": 0}, "mean_difference": 0.09, "mean_absolute_difference_as_percent_of_the_mean_size": 8.1, "mean_absolute_difference_in_changes_between_members_as_percent_of_their_mean_size": 1.8}, "rev-vdW-DF2 against r²SCAN+rVV10": {"on_each_member's_sign": {"agree": 2, "disagree": 0}, "on_each_pair's_order": {"agree": 1, "disagree": 0}, "mean_difference": 0.015, "mean_absolute_difference_as_percent_of_the_mean_size": 6.8, "mean_absolute_difference_in_changes_between_members_as_percent_of_their_mean_size": 13.4}, "PBE0-D3(BJ) against r²SCAN+rVV10": {"on_each_member's_sign": {"agree": 2, "disagree": 0}, "on_each_pair's_order": {"agree": 1, "disagree": 0}, "mean_difference": -0.075, "mean_absolute_difference_as_percent_of_the_mean_size": 6.8, "mean_absolute_difference_in_changes_between_members_as_percent_of_their_mean_size": 2.7}}}]}